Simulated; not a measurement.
{"formula": "MgPd4Ga2Al", "space_group": "R-3m", "property": "electric field gradients and quadrupole couplings", "method": {"name": "r²SCAN", "program": "our DFT code", "known_error": "In our tests on 74 crystals, 83 quadrupole couplings of various elements lay typically 10% from the measured ones, and within 25% four times in five, though small ones can be far off."}, "notes": ["The gradients are for atoms at rest. Vzz is the tensor's principal value of largest size. A coupling is the size of eQVzz/h, for the isotope's tabulated quadrupole moment Q (Stone, IAEA, INDC(NDS)-0833, 2021). A site's number counts its element's sites in the structure's order."], "caution": "Some of these results are doubtful; see the notes after them.", "structure": {"cell": {"a": 4.354, "c": 21.422}, "sites": [["Mg", "3a", 0, 0, 0], ["Pd", "6c", 0, 0, 0.1293], ["Pd", "6c", 0, 0, 0.3814], ["Ga", "6c", 0, 0, 0.2531], ["Al", "3b", 0, 0, 0.5]], "relaxed_in": "r²SCAN", "starting_structure": "a calculated one from the Alexandria database"}, "values": {"sites": {"Mg": {"Vzz_1e21_V_per_m2": -0.05, "asymmetry": 0.0, "isotope": "25Mg", "quadrupole_coupling_size_MHz": 0.235, "highest_NQR_line_MHz": 0.071}, "Pd1": {"Vzz_1e21_V_per_m2": 0.76, "asymmetry": 0.0, "isotope": "105Pd", "quadrupole_coupling_size_MHz": 12.2, "highest_NQR_line_MHz": 3.65}, "Pd2": {"Vzz_1e21_V_per_m2": 0.18, "asymmetry": 0.0, "isotope": "105Pd", "quadrupole_coupling_size_MHz": 2.87, "highest_NQR_line_MHz": 0.862}, "Ga": {"Vzz_1e21_V_per_m2": 1.22, "asymmetry": 0.0, "isotope": "69Ga", "quadrupole_coupling_size_MHz": 5.05, "highest_NQR_line_MHz": 2.53}, "Al": {"Vzz_1e21_V_per_m2": -0.54, "asymmetry": 0.0, "Vzz_axis": "along c (towards a neighbouring Pd)", "isotope": "27Al", "quadrupole_coupling_size_MHz": 1.91, "highest_NQR_line_MHz": 0.572}}}, "ground_state": {"method": "r²SCAN", "program": "our DFT code", "energy_above_hull_meV_per_atom": 19, "magnetic_order": "none"}, "notes_on_the_results": {"notes": ["By Löwdin's projections, Al's p orbital along the axis of Vzz holds 0.74 electrons, and the two across it 0.73 each on average. These counts move charge from anions to cations, so they compare only between sites with like neighbours, and to about 0.03 electron. In our tests an imbalance of under 0.2 electron followed the gradient poorly.", "The gradient at Pd1 and Pd2 is what is left of large parts that cancel. In our repeats of gradients over 0.3 × 10²¹ V/m² that passed our other checks, our DFT code's and VASP's sizes differed by over a quarter at 3 of 36 sites of Pd and 12 of 55 of Pt.", "At Mg, Pd1, Pd2 and Ga, a coarser mesh of k-points may change the gradient by up to a quarter, or by 0.04 × 10²¹ V/m² where it is small."]}, "run_times": {"this_property": ["Our DFT code, r²SCAN single point with electric field gradients (8 atoms, 4,000 k-points): 18 s on 16 vCPUs (AMD EPYC).", "Our DFT code, r²SCAN single point with electric field gradients (8 atoms, 1,728 k-points): 29 s on 4 vCPUs (AMD EPYC).", "Our DFT code, r²SCAN single point (8 atoms, 864 k-points): 27 s on 4 vCPUs (AMD EPYC).", "Together these used 8.5 vCPU-minutes."]}}